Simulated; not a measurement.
{"pair": "Cl–K", "atomic_numbers": [17, 19], "series": ["Short-range repulsion between Cl and another atom", "Short-range repulsion between K and another atom"], "about": "The energy of two neutral atoms as they're pushed together, over that of the separate atoms in the same method. It sets how an ion scatters and slows in plasma etching, sputtering and implantation. Each value is that of the lowest electronic state found with the nuclei at rest. A real collision can be too fast to stay in that state, and can eject electrons, and in a solid the neighbours change the last few eV.", "method": "All-electron calculations in PySCF, spin-unrestricted, with scalar relativity (spin-free X2C), Gaussian nuclei, density fitting and no spin–orbit coupling. The basis is Dyall's uncontracted all-electron triple-zeta one, to which we added even-tempered diffuse functions, and d and f functions in its gaps. It has no counterpoise correction. Of the functionals, r²SCAN is the main one, and only ωB97M-V has a term for dispersion.", "search": "At each distance r²SCAN searched the spins and the numbers of filled σ, π, δ and φ orbitals, in the like double-zeta basis, with real orbitals and the symmetry C2v. It moved one electron at a time, tried the neighbouring distances' configurations and orbitals, and tried opposite spins on the two atoms. The other methods ranked up to twelve of its configurations within 2 eV of its lowest, in that basis. Its own lowest few and each of theirs were then run in the triple-zeta basis, where each method gives its lowest. They all start from r²SCAN's orbitals, so they can miss a state that it puts higher or lacks, as where Hartree–Fock would part the two spins further, or slide into another of the same symmetry. No solution's stability was tested, so one may be a saddle point, and too high. For each free atom, up to eight within 2 eV were run in every method. A d-block atom was also run from every high-spin filling of its s and d orbitals, and of their hybrids. Under about 100 eV, Hartree–Fock then made a like search of its own for the pair, and gives the lower of its two results. MP2 and CCSD(T) weren't run on that search's states.", "correlated_methods": "CCSD(T) is unrestricted MP2 in the triple-zeta basis, plus the difference between CCSD(T) and MP2 in the double-zeta one, without its highest empty orbitals. For the pair it's the lowest over the configurations that are lowest in r²SCAN, ωB97M-V or MP2. A run with an amplitude over 0.6 has broken down, and isn't counted, for the pair or for an atom. CCSD(T) also needs the same Hartree–Fock determinant in both bases. So under 100 eV it isn't given where a jump in the difference between their MP2 correlation energies suggests otherwise, as at about 0.2% of points. MP2 and CCSD(T) correlate all 36 electrons.", "formulas": "ZBL, Kr–C and Molière aren't calculations of this pair. They're the general screened Coulomb formulas that simulators of sputtering and implantation use, with the last two on Firsov's screening length, as in SDTrimSP's manual (Mutzke et al., report IPP 2019-02).", "numerical_checks": "A sample of 89 pairs was searched again, about twice as widely. Atoms with open d shells are the hardest to search, and there is one such atom in 39 of those pairs, and two in 14. Of the sample's 1845 distances, the second search was over 0.05 eV lower at 5 (at worst by 0.08 eV, for Mg–La at 2.2 Å, or 4% of its energy of 2.11 eV), and the first at 4 (at worst by 0.12 eV, for Br–Zr at 2 Å, or 7.1% of its energy of -1.67 eV). At 24 test geometries of 12 pairs, a much finer grid, exact integrals on the same density, and dropping fewer nearly dependent functions each moved r²SCAN's repulsion by at most 0.004 eV, and at most 0.7%.", "lab_check": "This sort of pair hasn't been checked against measurements, which we have only for pairs of noble gases. Pairs of noble gases missed our check against 26 curves of 14 pairs, which were fitted to the scattering of fast beams between 1954 and 1974, and mostly come from one review (Leonas, Sov. Phys. Usp. 15, 266 (1973)). At the middles of those curves, from 0.4 to 78 eV, r²SCAN's closest approach is off by a mean 5.4% (the mark was 5%, the signed mean is +3.7% and the worst 13%), CCSD(T)'s by 5.4% and the ZBL formula's by 9.7%. In its changes between pairs, of a mean 0.61 Å, r²SCAN is off by 21% (the mark was a third), with the right sign in 219 of the 222 over 0.1 Å.", "free_atoms_in_r²SCAN": {"Cl": {"spin": 1, "highest_filled_level_eV": -8.44}, "K": {"spin": 1, "highest_filled_level_eV": -2.59}}, "energies_eV": [{"distance_Å": 0.15, "r²SCAN": 11261.2, "LDA": 11243.7, "PBE0": 11259.0, "ωB97M-V": 11264.2, "Hartree–Fock": 11272.1, "MP2": 11263.2, "CCSD(T)": 11264.2, "ZBL": 10940.7, "Kr–C": 11189.7, "Molière": 10729.7}, {"distance_Å": 0.2, "r²SCAN": 6467.0, "LDA": 6452.0, "PBE0": 6465.0, "ωB97M-V": 6469.7, "Hartree–Fock": 6475.0, "MP2": 6467.9, "CCSD(T)": 6469.1, "ZBL": 6311.8, "Kr–C": 6526.9, "Molière": 6297.4}, {"distance_Å": 0.25, "r²SCAN": 4124.3, "LDA": 4110.1, "PBE0": 4122.2, "ωB97M-V": 4126.4, "Hartree–Fock": 4132.2, "MP2": 4125.1, "CCSD(T)": 4126.0, "ZBL": 3953.2, "Kr–C": 4150.4, "Molière": 4059.4}, {"distance_Å": 0.3, "r²SCAN": 2841.3, "LDA": 2828.4, "PBE0": 2840.3, "ωB97M-V": 2843.3, "Hartree–Fock": 2853.4, "MP2": 2844.4, "CCSD(T)": 2845.7, "ZBL": 2616.4, "Kr–C": 2790.8, "Molière": 2789.7}, {"distance_Å": 0.35, "r²SCAN": 1960.1, "LDA": 1949.7, "PBE0": 1959.1, "ωB97M-V": 1961.6, "Hartree–Fock": 1968.5, "MP2": 1961.5, "CCSD(T)": 1962.5, "ZBL": 1803.6, "Kr–C": 1951.8, "Molière": 2006.8}, {"distance_Å": 0.4, "r²SCAN": 1390.0, "LDA": 1381.5, "PBE0": 1389.5, "ωB97M-V": 1391.5, "Hartree–Fock": 1397.4, "MP2": 1390.8, "CCSD(T)": 1391.8, "ZBL": 1283.4, "Kr–C": 1405.8, "Molière": 1492.7}, {"distance_Å": 0.45, "r²SCAN": 1018.5, "LDA": 1011.5, "PBE0": 1018.2, "ωB97M-V": 1020.0, "Hartree–Fock": 1025.0, "MP2": 1019.0, "CCSD(T)": 1019.9, "ZBL": 936.9, "Kr–C": 1036.4, "Molière": 1138.3}, {"distance_Å": 0.5, "r²SCAN": 769.2, "LDA": 763.1, "PBE0": 769.1, "ωB97M-V": 770.6, "Hartree–Fock": 775.3, "MP2": 769.7, "CCSD(T)": 770.4, "ZBL": 698.7, "Kr–C": 778.8, "Molière": 884.6}, {"distance_Å": 0.6, "r²SCAN": 472.1, "LDA": 466.8, "PBE0": 472.0, "ωB97M-V": 473.3, "Hartree–Fock": 478.4, "MP2": 472.9, "CCSD(T)": 473.3, "ZBL": 408.6, "Kr–C": 460.4, "Molière": 556.0}, {"distance_Å": 0.7, "r²SCAN": 311.7, "LDA": 307.6, "PBE0": 311.9, "ωB97M-V": 313.2, "Hartree–Fock": 316.2, "MP2": 312.8, "CCSD(T)": 313.4, "ZBL": 251.6, "Kr–C": 285.7, "Molière": 362.6}, {"distance_Å": 0.8, "r²SCAN": 207.0, "LDA": 203.0, "PBE0": 207.0, "ωB97M-V": 208.0, "Hartree–Fock": 213.8, "MP2": 207.3, "CCSD(T)": 208.1, "ZBL": 161.0, "Kr–C": 184.1, "Molière": 242.3}, {"distance_Å": 0.9, "r²SCAN": 134.3, "LDA": 130.9, "PBE0": 134.3, "ωB97M-V": 135.3, "Hartree–Fock": 139.9, "MP2": 134.8, "CCSD(T)": 135.4, "ZBL": 106.1, "Kr–C": 122.2, "Molière": 164.8}, {"distance_Å": 1.0, "r²SCAN": 86.59, "LDA": 83.8, "PBE0": 86.79, "ωB97M-V": 87.5, "Hartree–Fock": 91.77, "MP2": 87.07, "CCSD(T)": 87.72, "ZBL": 71.61, "Kr–C": 83.01, "Molière": 113.6}, {"distance_Å": 1.1, "r²SCAN": 57.09, "LDA": 54.19, "PBE0": 56.98, "ωB97M-V": 57.36, "Hartree–Fock": 61.65, "MP2": 57.11, "CCSD(T)": 57.68, "ZBL": 49.29, "Kr–C": 57.47, "Molière": 79.08}, {"distance_Å": 1.2, "r²SCAN": 38.98, "LDA": 36.43, "PBE0": 38.89, "ωB97M-V": 39.19, "Hartree–Fock": 43.13, "MP2": 39.1, "CCSD(T)": 39.55, "ZBL": 34.5, "Kr–C": 40.38, "Molière": 55.53}, {"distance_Å": 1.3, "r²SCAN": 27.72, "LDA": 25.9, "PBE0": 27.81, "ωB97M-V": 28.43, "Hartree–Fock": 31.24, "MP2": 28.5, "CCSD(T)": 28.77, "ZBL": 24.52, "Kr–C": 28.71, "Molière": 39.27}, {"distance_Å": 1.4, "r²SCAN": 19.74, "LDA": 18.15, "PBE0": 19.82, "ωB97M-V": 20.39, "Hartree–Fock": 22.89, "MP2": 20.4, "CCSD(T)": 20.67, "ZBL": 17.67, "Kr–C": 20.62, "Molière": 27.94}, {"distance_Å": 1.5, "r²SCAN": 13.41, "LDA": 11.92, "PBE0": 13.53, "ωB97M-V": 13.92, "Hartree–Fock": 16.95, "MP2": 13.87, "CCSD(T)": 14.31, "ZBL": 12.89, "Kr–C": 14.92, "Molière": 19.98}, {"distance_Å": 1.6, "r²SCAN": 8.485, "LDA": 7.173, "PBE0": 8.57, "ωB97M-V": 8.846, "Hartree–Fock": 11.67, "MP2": 8.878, "CCSD(T)": 9.249, "ZBL": 9.513, "Kr–C": 10.87, "Molière": 14.35}, {"distance_Å": 1.8, "r²SCAN": 1.959, "LDA": 0.97, "PBE0": 2.022, "ωB97M-V": 2.121, "Hartree–Fock": 4.319, "MP2": 2.189, "CCSD(T)": 2.474, "ZBL": 5.35, "Kr–C": 5.855, "Molière": 7.489}, {"distance_Å": 2.0, "r²SCAN": -1.606, "LDA": -2.333, "PBE0": -1.52, "ωB97M-V": -1.539, "Hartree–Fock": 0.242, "MP2": -1.477, "CCSD(T)": -1.24, "ZBL": 3.122, "Kr–C": 3.205, "Molière": 3.957}, {"distance_Å": 2.2, "r²SCAN": -3.394, "LDA": -3.93, "PBE0": -3.28, "ωB97M-V": -3.375, "Hartree–Fock": -1.851, "MP2": -3.312, "CCSD(T)": -3.105, "ZBL": 1.881, "Kr–C": 1.775, "Molière": 2.112}], "closest_approach": {"about": "The turning point of a head-on collision with that energy in the centre-of-mass frame, by interpolating each method's energies.", "values": [{"energy_eV": 1, "distance_Å": {"r²SCAN": 1.843, "LDA": 1.799, "PBE0": 1.846, "ωB97M-V": 1.849, "Hartree–Fock": 1.952, "MP2": 1.852, "CCSD(T)": 1.865, "ZBL": 2.465, "Kr–C": 2.397, "Molière": 2.442}, "formulas'_errors_in_%_of_r²SCAN's_distance": {"ZBL": 33.8, "Kr–C": 30.1, "Molière": 32.5}, "of_the_methods_but_Hartree–Fock": {"spread_in_%_of_r²SCAN's_distance": 3.6, "against_ZBL": "all stop the atoms closer together"}}, {"energy_eV": 3, "distance_Å": {"r²SCAN": 1.759, "LDA": 1.72, "PBE0": 1.761, "ωB97M-V": 1.766, "Hartree–Fock": 1.852, "MP2": 1.768, "CCSD(T)": 1.779, "ZBL": 2.015, "Kr–C": 2.022, "Molière": 2.088}, "formulas'_errors_in_%_of_r²SCAN's_distance": {"ZBL": 14.6, "Kr–C": 15.0, "Molière": 18.7}, "of_the_methods_but_Hartree–Fock": {"spread_in_%_of_r²SCAN's_distance": 3.4, "against_ZBL": "all stop the atoms closer together"}}, {"energy_eV": 10, "distance_Å": {"r²SCAN": 1.566, "LDA": 1.537, "PBE0": 1.568, "ωB97M-V": 1.575, "Hartree–Fock": 1.637, "MP2": 1.575, "CCSD(T)": 1.583, "ZBL": 1.583, "Kr–C": 1.627, "Molière": 1.711}, "formulas'_errors_in_%_of_r²SCAN's_distance": {"ZBL": 1.1, "Kr–C": 3.8, "Molière": 9.2}, "of_the_methods_but_Hartree–Fock": {"spread_in_%_of_r²SCAN's_distance": 3.0, "against_ZBL": "they disagree on the sign"}}, {"energy_eV": 30, "distance_Å": {"r²SCAN": 1.277, "LDA": 1.256, "PBE0": 1.277, "ωB97M-V": 1.283, "Hartree–Fock": 1.313, "MP2": 1.284, "CCSD(T)": 1.287, "ZBL": 1.24, "Kr–C": 1.287, "Molière": 1.379}, "formulas'_errors_in_%_of_r²SCAN's_distance": {"ZBL": -2.8, "Kr–C": 0.8, "Molière": 8.0}, "of_the_methods_but_Hartree–Fock": {"spread_in_%_of_r²SCAN's_distance": 2.4, "against_ZBL": "all stop the atoms farther apart"}}, {"energy_eV": 100, "distance_Å": {"r²SCAN": 0.967, "LDA": 0.96, "PBE0": 0.967, "ωB97M-V": 0.969, "Hartree–Fock": 0.979, "MP2": 0.968, "CCSD(T)": 0.97, "ZBL": 0.915, "Kr–C": 0.951, "Molière": 1.035}, "formulas'_errors_in_%_of_r²SCAN's_distance": {"ZBL": -5.4, "Kr–C": -1.6, "Molière": 7.0}, "of_the_methods_but_Hartree–Fock": {"spread_in_%_of_r²SCAN's_distance": 1.0, "against_ZBL": "all stop the atoms farther apart"}}, {"energy_eV": 300, "distance_Å": {"r²SCAN": 0.709, "LDA": 0.706, "PBE0": 0.71, "ωB97M-V": 0.711, "Hartree–Fock": 0.713, "MP2": 0.71, "CCSD(T)": 0.711, "ZBL": 0.663, "Kr–C": 0.689, "Molière": 0.746}, "formulas'_errors_in_%_of_r²SCAN's_distance": {"ZBL": -6.6, "Kr–C": -2.8, "Molière": 5.2}, "of_the_methods_but_Hartree–Fock": {"spread_in_%_of_r²SCAN's_distance": 0.7, "against_ZBL": "all stop the atoms farther apart"}}, {"energy_eV": 1000, "distance_Å": {"r²SCAN": 0.4531, "LDA": 0.4519, "PBE0": 0.4531, "ωB97M-V": 0.4534, "Hartree–Fock": 0.4542, "MP2": 0.4532, "CCSD(T)": 0.4534, "ZBL": 0.4393, "Kr–C": 0.4561, "Molière": 0.4753}, "formulas'_errors_in_%_of_r²SCAN's_distance": {"ZBL": -3.0, "Kr–C": 0.7, "Molière": 4.9}, "of_the_methods_but_Hartree–Fock": {"spread_in_%_of_r²SCAN's_distance": 0.3, "against_ZBL": "all stop the atoms farther apart"}}, {"energy_eV": 3000, "distance_Å": {"r²SCAN": 0.2926, "LDA": 0.292, "PBE0": 0.2925, "ωB97M-V": 0.2927, "Hartree–Fock": 0.2931, "MP2": 0.2927, "CCSD(T)": 0.2928, "ZBL": 0.2828, "Kr–C": 0.2905, "Molière": 0.2898}, "formulas'_errors_in_%_of_r²SCAN's_distance": {"ZBL": -3.3, "Kr–C": -0.7, "Molière": -1.0}, "of_the_methods_but_Hartree–Fock": {"spread_in_%_of_r²SCAN's_distance": 0.3, "against_ZBL": "all stop the atoms farther apart"}}]}, "momentum_transfer_cross_section": {"about": "The classical scattering integral of 1 − cos θ over the impact area, at that energy in the centre-of-mass frame, by our own quadrature. A calculated curve counts only where it's positive, so the pair's attraction is left out. The nuclear stopping is the energy that the moving atom loses to one at rest, integrated over the impact area, and so is that area times half its loss in a head-on collision. It's for the elements' mean masses, and leaves out electronic stopping.", "values": [{"energy_eV": 100, "area_Å²": {"r²SCAN": 3.53, "LDA": 3.45, "PBE0": 3.53, "ωB97M-V": 3.54, "Hartree–Fock": 3.65, "MP2": 3.53, "CCSD(T)": 3.55, "ZBL": 3.19, "Kr–C": 3.46, "Molière": 4.06}, "formulas'_errors_in_%_of_r²SCAN's_area": {"ZBL": -9.5, "Kr–C": -2.0, "Molière": 15.1}, "nuclear_stopping": {"Cl on K": {"energy_in_the_laboratory_eV": 191, "eV_Å²": {"r²SCAN": 335.0, "ZBL": 303.0}}, "K on Cl": {"energy_in_the_laboratory_eV": 210, "eV_Å²": {"r²SCAN": 370.0, "ZBL": 335.0}}}}, {"energy_eV": 300, "area_Å²": {"r²SCAN": 2.01, "LDA": 1.99, "PBE0": 2.01, "ωB97M-V": 2.02, "Hartree–Fock": 2.05, "MP2": 2.01, "CCSD(T)": 2.02, "ZBL": 1.74, "Kr–C": 1.89, "Molière": 2.23}, "formulas'_errors_in_%_of_r²SCAN's_area": {"ZBL": -13.5, "Kr–C": -6.3, "Molière": 11.0}, "nuclear_stopping": {"Cl on K": {"energy_in_the_laboratory_eV": 572, "eV_Å²": {"r²SCAN": 574.0, "ZBL": 497.0}}, "K on Cl": {"energy_in_the_laboratory_eV": 631, "eV_Å²": {"r²SCAN": 633.0, "ZBL": 548.0}}}}, {"energy_eV": 1000, "area_Å²": {"r²SCAN": 0.883, "LDA": 0.878, "PBE0": 0.883, "ωB97M-V": 0.885, "Hartree–Fock": 0.89, "MP2": 0.884, "CCSD(T)": 0.885, "ZBL": 0.806, "Kr–C": 0.871, "Molière": 0.986}, "formulas'_errors_in_%_of_r²SCAN's_area": {"ZBL": -8.8, "Kr–C": -1.4, "Molière": 11.6}, "nuclear_stopping": {"Cl on K": {"energy_in_the_laboratory_eV": 1907, "eV_Å²": {"r²SCAN": 840.0, "ZBL": 766.0}}, "K on Cl": {"energy_in_the_laboratory_eV": 2103, "eV_Å²": {"r²SCAN": 927.0, "ZBL": 845.0}}}}, {"energy_eV": 3000, "area_Å²": {"r²SCAN": 0.381, "LDA": 0.38, "PBE0": 0.381, "ωB97M-V": 0.382, "Hartree–Fock": 0.383, "MP2": 0.382, "CCSD(T)": 0.382, "ZBL": 0.356, "Kr–C": 0.38, "Molière": 0.396}, "formulas'_errors_in_%_of_r²SCAN's_area": {"ZBL": -6.7, "Kr–C": -0.3, "Molière": 3.9}, "nuclear_stopping": {"Cl on K": {"energy_in_the_laboratory_eV": 5720, "eV_Å²": {"r²SCAN": 1090.0, "ZBL": 1020.0}}, "K on Cl": {"energy_in_the_laboratory_eV": 6309, "eV_Å²": {"r²SCAN": 1200.0, "ZBL": 1120.0}}}}]}, "electronic_states": {"about": "In r²SCAN. The screening is the energy as a share of the bare nuclei's repulsion. The spin is the excess of electrons with one spin over those with the other, or 2S. Where S² is well over S(S + 1), the determinant mixes several spin states, and its spin needn't be the true ground state's. Other methods' spins are given where their lowest configuration's differs. A dipole is positive if the second atom's end is. The next configuration's energy is over the lowest's, and is given only where one that was run lies within 1 eV. It has to differ in its numbers of σ, π, δ or φ electrons, or of doubly filled orbitals.", "values": [{"distance_Å": 0.15, "screening": 0.363, "electrons": "18 σ, 14 π, 4 δ", "spin": 2, "S²": 2.03, "highest_filled_level_eV": -5.2, "dipole_D": -0.65, "next_configuration_eV": 0.59, "starts_tried": 13}, {"distance_Å": 0.2, "screening": 0.278, "electrons": "17 σ, 15 π, 4 δ", "spin": 4, "S²": 6.0, "highest_filled_level_eV": -4.34, "dipole_D": 0.22, "next_configuration_eV": 0.44, "starts_tried": 17}, {"distance_Å": 0.25, "screening": 0.222, "electrons": "17 σ, 15 π, 4 δ", "spin": 4, "S²": 6.0, "highest_filled_level_eV": -3.6, "dipole_D": -0.62, "spin_in_other_methods": {"ωB97M-V": 2, "CCSD(T)": 2}, "next_configuration_eV": 0.37, "starts_tried": 22}, {"distance_Å": 0.3, "screening": 0.183, "electrons": "19 σ, 13 π, 4 δ", "spin": 2, "S²": 2.0, "highest_filled_level_eV": -2.97, "dipole_D": 0.33, "next_configuration_eV": 0.51, "starts_tried": 14}, {"distance_Å": 0.35, "screening": 0.148, "electrons": "18 σ, 14 π, 4 δ", "spin": 2, "S²": 2.0, "highest_filled_level_eV": -1.61, "dipole_D": 5.08, "next_configuration_eV": 0.08, "starts_tried": 14}, {"distance_Å": 0.4, "screening": 0.12, "electrons": "18 σ, 14 π, 4 δ", "spin": 2, "S²": 2.0, "highest_filled_level_eV": -1.63, "dipole_D": 3.84, "next_configuration_eV": 0.95, "starts_tried": 11}, {"distance_Å": 0.45, "screening": 0.0985, "electrons": "18 σ, 14 π, 4 δ", "spin": 2, "S²": 2.0, "highest_filled_level_eV": -2.02, "dipole_D": 3.3, "starts_tried": 11}, {"distance_Å": 0.5, "screening": 0.0827, "electrons": "18 σ, 14 π, 4 δ", "spin": 2, "S²": 2.0, "highest_filled_level_eV": -2.49, "dipole_D": 3.18, "starts_tried": 13}, {"distance_Å": 0.6, "screening": 0.0609, "electrons": "18 σ, 14 π, 4 δ", "spin": 2, "S²": 2.01, "highest_filled_level_eV": -3.55, "dipole_D": 2.21, "starts_tried": 16}, {"distance_Å": 0.7, "screening": 0.0469, "electrons": "18 σ, 15 π, 3 δ", "spin": 4, "S²": 6.01, "highest_filled_level_eV": -3.84, "dipole_D": 0.95, "spin_in_other_methods": {"LDA": 2, "Hartree–Fock": 6, "MP2": 2, "CCSD(T)": 2}, "next_configuration_eV": 0.07, "starts_tried": 24}, {"distance_Å": 0.8, "screening": 0.0356, "electrons": "18 σ, 16 π, 2 δ", "spin": 2, "S²": 2.01, "highest_filled_level_eV": -3.62, "dipole_D": 0.98, "next_configuration_eV": 0.71, "starts_tried": 21}, {"distance_Å": 0.9, "screening": 0.026, "electrons": "18 σ, 16 π, 2 δ", "spin": 2, "S²": 2.0, "highest_filled_level_eV": -2.02, "dipole_D": 0.91, "next_configuration_eV": 0.1, "starts_tried": 23}, {"distance_Å": 1.0, "screening": 0.0186, "electrons": "19 σ, 16 π, 1 δ", "spin": 2, "S²": 2.0, "highest_filled_level_eV": -2.46, "dipole_D": 0.8, "spin_in_other_methods": {"LDA": 0, "ωB97M-V": 0, "MP2": 0, "CCSD(T)": 0}, "next_configuration_eV": 0.52, "starts_tried": 18}, {"distance_Å": 1.1, "screening": 0.0135, "electrons": "20 σ, 16 π", "spin": 0, "S²": 0.0, "highest_filled_level_eV": -2.76, "dipole_D": 0.7, "spin_in_other_methods": {"Hartree–Fock": 2}, "next_configuration_eV": 0.26, "starts_tried": 13}, {"distance_Å": 1.2, "screening": 0.0101, "electrons": "20 σ, 16 π", "spin": 0, "S²": 0.0, "highest_filled_level_eV": -2.76, "dipole_D": 0.61, "next_configuration_eV": 0.72, "starts_tried": 12}, {"distance_Å": 1.3, "screening": 0.00775, "electrons": "20 σ, 16 π", "spin": 2, "S²": 2.0, "highest_filled_level_eV": -2.49, "dipole_D": -0.44, "starts_tried": 13}, {"distance_Å": 1.4, "screening": 0.00594, "electrons": "20 σ, 16 π", "spin": 2, "S²": 2.0, "highest_filled_level_eV": -2.65, "dipole_D": 0.66, "next_configuration_eV": 0.23, "starts_tried": 13}, {"distance_Å": 1.5, "screening": 0.00432, "electrons": "20 σ, 16 π", "spin": 0, "S²": 0.0, "highest_filled_level_eV": -2.48, "dipole_D": 1.54, "spin_in_other_methods": {"Hartree–Fock": 2}, "next_configuration_eV": 0.85, "starts_tried": 8}, {"distance_Å": 1.6, "screening": 0.00292, "electrons": "20 σ, 16 π", "spin": 0, "S²": 0.0, "highest_filled_level_eV": -3.02, "dipole_D": 3.0, "starts_tried": 8}, {"distance_Å": 1.8, "screening": 0.000758, "electrons": "20 σ, 16 π", "spin": 0, "S²": 0.0, "highest_filled_level_eV": -4.22, "dipole_D": 5.0, "starts_tried": 5}, {"distance_Å": 2.0, "screening": -0.000691, "electrons": "20 σ, 16 π", "spin": 0, "S²": 0.0, "highest_filled_level_eV": -5.02, "dipole_D": 6.41, "starts_tried": 5}, {"distance_Å": 2.2, "screening": -0.00161, "electrons": "20 σ, 16 π", "spin": 0, "S²": 0.0, "highest_filled_level_eV": -5.36, "dipole_D": 7.59, "starts_tried": 5}]}, "convergence_with_the_basis": [{"distance_Å": 0.3, "r²SCAN_eV": {"double_zeta": 2865.3, "triple_zeta": 2841.3, "quadruple_zeta": 2839.5}, "triple_over_quadruple_in_%": 0.1}, {"distance_Å": 0.7, "r²SCAN_eV": {"double_zeta": 317.7, "triple_zeta": 311.7, "quadruple_zeta": 311.4}, "triple_over_quadruple_in_%": 0.1}, {"distance_Å": 1.3, "r²SCAN_eV": {"double_zeta": 28.49, "triple_zeta": 27.72, "quadruple_zeta": 27.64}, "triple_over_quadruple_in_%": 0.3}, {"distance_Å": 1.8, "r²SCAN_eV": {"double_zeta": 2.036, "triple_zeta": 1.959, "quadruple_zeta": 1.943}, "triple_over_quadruple_in_%": 0.8}], "against_VASP": {"about": "How close VASP's PAW files can come. These are other runs than those above: r²SCAN without spin and with Fermi smearing of 0.3 eV, for the pair and its atoms, so that both codes treat spin and occupations alike. The values are free energies. VASP had its PBE-made files, a cubic box of 11 Å and the stated cutoff. Its error is against PySCF with all electrons, and includes those of its frozen cores, its overlapping spheres, its cutoff and its box, and that of PySCF's basis. The box's reached 3.5% in tests with Cs, at 3 eV. VASP's error is given as a percentage only where the all-electron repulsion is over 3 eV. A null is a run that didn't converge or finish, as VASP's may not where its spheres overlap far.", "values": [{"distance_Å": 0.7, "all_electrons_eV": 312.3, "VASP_eV": {"Cl and K_pv at 400 eV": 189.3, "Cl and K_sv at 400 eV": 245.6, "Cl_h and K_sv_GW at 900 eV": 276.8}, "error_in_%": {"Cl and K_pv at 400 eV": -39.4, "Cl and K_sv at 400 eV": -21.4, "Cl_h and K_sv_GW at 900 eV": -11.4}}, {"distance_Å": 0.8, "all_electrons_eV": 207.4, "VASP_eV": {"Cl and K_pv at 400 eV": 124.1, "Cl and K_sv at 400 eV": 159.4, "Cl_h and K_sv_GW at 900 eV": 181.9}, "error_in_%": {"Cl and K_pv at 400 eV": -40.2, "Cl and K_sv at 400 eV": -23.2, "Cl_h and K_sv_GW at 900 eV": -12.3}}, {"distance_Å": 0.9, "all_electrons_eV": 134.4, "VASP_eV": {"Cl and K_pv at 400 eV": 83.84, "Cl and K_sv at 400 eV": 106.2, "Cl_h and K_sv_GW at 900 eV": 120.3}, "error_in_%": {"Cl and K_pv at 400 eV": -37.6, "Cl and K_sv at 400 eV": -21.0, "Cl_h and K_sv_GW at 900 eV": -10.5}}, {"distance_Å": 1.0, "all_electrons_eV": 86.81, "VASP_eV": {"Cl and K_pv at 400 eV": 59.05, "Cl and K_sv at 400 eV": 72.65, "Cl_h and K_sv_GW at 900 eV": 80.39}, "error_in_%": {"Cl and K_pv at 400 eV": -32.0, "Cl and K_sv at 400 eV": -16.3, "Cl_h and K_sv_GW at 900 eV": -7.4}}, {"distance_Å": 1.1, "all_electrons_eV": 57.15, "VASP_eV": {"Cl and K_pv at 400 eV": 43.84, "Cl and K_sv at 400 eV": 50.91, "Cl_h and K_sv_GW at 900 eV": 54.66}, "error_in_%": {"Cl and K_pv at 400 eV": -23.3, "Cl and K_sv at 400 eV": -10.9, "Cl_h and K_sv_GW at 900 eV": -4.4}}, {"distance_Å": 1.2, "all_electrons_eV": 39.13, "VASP_eV": {"Cl and K_pv at 400 eV": 34.25, "Cl and K_sv at 400 eV": 36.83, "Cl_h and K_sv_GW at 900 eV": 38.29}, "error_in_%": {"Cl and K_pv at 400 eV": -12.5, "Cl and K_sv at 400 eV": -5.9, "Cl_h and K_sv_GW at 900 eV": -2.2}}, {"distance_Å": 1.3, "all_electrons_eV": 27.98, "VASP_eV": {"Cl and K_pv at 400 eV": 27.66, "Cl and K_sv at 400 eV": 27.41, "Cl_h and K_sv_GW at 900 eV": 27.69}, "error_in_%": {"Cl and K_pv at 400 eV": -1.2, "Cl and K_sv at 400 eV": -2.1, "Cl_h and K_sv_GW at 900 eV": -1.1}}, {"distance_Å": 1.4, "all_electrons_eV": 19.92, "VASP_eV": {"Cl and K_pv at 400 eV": 21.85, "Cl and K_sv at 400 eV": 20.13, "Cl_h and K_sv_GW at 900 eV": 19.85}, "error_in_%": {"Cl and K_pv at 400 eV": 9.7, "Cl and K_sv at 400 eV": 1.0, "Cl_h and K_sv_GW at 900 eV": -0.4}}, {"distance_Å": 1.5, "all_electrons_eV": 13.62, "VASP_eV": {"Cl and K_pv at 400 eV": 16.19, "Cl and K_sv at 400 eV": 14.08, "Cl_h and K_sv_GW at 900 eV": 13.62}, "error_in_%": {"Cl and K_pv at 400 eV": 18.9, "Cl and K_sv at 400 eV": 3.4, "Cl_h and K_sv_GW at 900 eV": 0.0}}, {"distance_Å": 1.6, "all_electrons_eV": 8.758, "VASP_eV": {"Cl and K_pv at 400 eV": 11.16, "Cl and K_sv at 400 eV": 9.2, "Cl_h and K_sv_GW at 900 eV": 8.768}, "error_in_%": {"Cl and K_pv at 400 eV": 27.5, "Cl and K_sv at 400 eV": 5.0, "Cl_h and K_sv_GW at 900 eV": 0.1}}, {"distance_Å": 1.8, "all_electrons_eV": 2.255, "VASP_eV": {"Cl and K_pv at 400 eV": 3.717, "Cl and K_sv at 400 eV": 2.513, "Cl_h and K_sv_GW at 900 eV": 2.256}}, {"distance_Å": 2.0, "all_electrons_eV": -1.308, "VASP_eV": {"Cl and K_pv at 400 eV": -0.573, "Cl and K_sv at 400 eV": -1.166, "Cl_h and K_sv_GW at 900 eV": -1.294}}]}, "run_times": ["a free atom's levels in PySCF, in r²SCAN and then Hartree–Fock, to choose its frozen core, 2 runs (1 atoms): 2 to 3 s each on 16 vCPUs (AMD EPYC).", "all-electron runs of a free atom in PySCF: a search of its configurations in r²SCAN, and then LDA, PBE0, ωB97M-V, Hartree–Fock, MP2 and CCSD(T), 2 runs (1 atoms): 9 to 16 s each on 16 vCPUs (AMD EPYC).", "all-electron runs of the pair at each distance in PySCF: a search of its configurations in r²SCAN, and then LDA, PBE0, ωB97M-V, Hartree–Fock, MP2 and CCSD(T) (2 atoms): 2,326 s on 16 vCPUs (AMD EPYC).", "a search of the pair's configurations, in all-electron Hartree–Fock in PySCF (2 atoms): 334 s on 16 vCPUs (AMD EPYC).", "all-electron r²SCAN single points without spin in PySCF, of the pair and its atoms (2 atoms): 45 s on 16 vCPUs (AMD EPYC)."]}